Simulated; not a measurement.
{"series": "on Si(100)-(2×1), with one H on each dimer atom: M(OMe)₃ binds at Si–H and loses OMe as MeOH", "what_changes": "the central atom M", "about": "These values are gathered from the members' own records, and the series may have further members that aren't given here. A pair of members is compared in the methods that have both. The methods disagree on it if two put it in opposite orders, each by more than any stated margin, and it's otherwise too close to tell if one is within that margin. Signs are counted likewise. A percentage is null where the mean size is within the margin. Agreement between methods doesn't show that they're right.", "quantities": [{"quantity": "the barrier from the lowest earlier minimum on the surface to the saddle, in eV", "methods_and_checks": ["Plane-wave PAW DFT on slabs in VASP 6.6.1, with no zero-point terms. A learned potential proposed the structures, r²SCAN+rVV10 converged them, and any other method is a single point on those. This sort of step hasn't been checked against measurements. Where 17 of our saddles' energies from the gas were set against experiments, mostly for small molecules on silicon and metals, r²SCAN+rVV10 was off by 0.38 eV on average (70% of their mean size), and too low in 16. On the same structures the error was 0.30 eV (55%) in rev-vdW-DF2, 0.28 eV (51%) in RPBE. These checks, and any counts of repeated searches, are from calculations in our DFT code, another code. On our DFT code's structures for 81 cases, VASP's barriers and energies differed from that code's by a mean 0.016 eV in r²SCAN+rVV10 (1.4% of their mean size), by 0.009 eV or less in HSE06-D3(BJ) and RPBE (under 1%), and by 0.031 eV in rev-vdW-DF2 (3%). In the 38 quickest of 64 cases that were repeated whole, r²SCAN+rVV10's values differed by a median 0.013 eV (1%). But three of those searches ended with another path or site, and had values up to fourfold, or 1.5 eV, apart. RPBE has no dispersion term, so can put a state that dispersion binds, as it does a large adsorbed molecule, far too high. The methods' agreement is therefore also counted without it. A value “on a cluster” is a hybrid's on the slab, corrected to the named method on a cluster that is cut from it, and so isn't independent of that hybrid's."], "members": [{"member": "Al (monomer)", "r²SCAN+rVV10": 0.89, "CCSD(T) on a cluster": 1.13, "HSE06-D3(BJ)": 0.9, "rev-vdW-DF2": 0.84, "RPBE": 0.81, "ωB97M-V on a cluster": 1.13}, {"member": "B", "r²SCAN+rVV10": 1.97, "CCSD(T) on a cluster": 2.15, "HSE06-D3(BJ)": 1.91, "rev-vdW-DF2": 1.88, "RPBE": 2.15, "ωB97M-V on a cluster": 2.11}], "agreement": {"margin": 0.03, "all methods but CCSD(T) on a cluster and RPBE and ωB97M-V on a cluster": {"on_each_member's_sign": {"agree": 2, "disagree": 0}, "on_each_pair's_order": {"agree": 1, "disagree": 0}}, "all methods": {"on_each_member's_sign": {"agree": 2, "disagree": 0}, "on_each_pair's_order": {"agree": 1, "disagree": 0}}, "HSE06-D3(BJ) against r²SCAN+rVV10": {"on_each_member's_sign": {"agree": 2, "disagree": 0}, "on_each_pair's_order": {"agree": 1, "disagree": 0}, "mean_difference": -0.025, "mean_absolute_difference_as_percent_of_the_mean_size": 2.4, "mean_absolute_difference_in_changes_between_members_as_percent_of_their_mean_size": 6.5}, "rev-vdW-DF2 against r²SCAN+rVV10": {"on_each_member's_sign": {"agree": 2, "disagree": 0}, "on_each_pair's_order": {"agree": 1, "disagree": 0}, "mean_difference": -0.07, "mean_absolute_difference_as_percent_of_the_mean_size": 4.9, "mean_absolute_difference_in_changes_between_members_as_percent_of_their_mean_size": 3.7}, "CCSD(T) on a cluster against r²SCAN+rVV10": {"on_each_member's_sign": {"agree": 2, "disagree": 0}, "on_each_pair's_order": {"agree": 1, "disagree": 0}, "mean_difference": 0.21, "mean_absolute_difference_as_percent_of_the_mean_size": 14.7, "mean_absolute_difference_in_changes_between_members_as_percent_of_their_mean_size": 5.6}, "RPBE against r²SCAN+rVV10": {"on_each_member's_sign": {"agree": 2, "disagree": 0}, "on_each_pair's_order": {"agree": 1, "disagree": 0}, "mean_difference": 0.05, "mean_absolute_difference_as_percent_of_the_mean_size": 9.1, "mean_absolute_difference_in_changes_between_members_as_percent_of_their_mean_size": 24.1}, "ωB97M-V on a cluster against r²SCAN+rVV10": {"on_each_member's_sign": {"agree": 2, "disagree": 0}, "on_each_pair's_order": {"agree": 1, "disagree": 0}, "mean_difference": 0.19, "mean_absolute_difference_as_percent_of_the_mean_size": 13.3, "mean_absolute_difference_in_changes_between_members_as_percent_of_their_mean_size": 9.3}}}, {"quantity": "the largest rise on the whole way from the reactants to the products, any desorption included, in eV", "methods_and_checks": ["Plane-wave PAW DFT on slabs in VASP 6.6.1, with no zero-point terms. A learned potential proposed the structures, r²SCAN+rVV10 converged them, and any other method is a single point on those. This sort of step hasn't been checked against measurements. Where 17 of our saddles' energies from the gas were set against experiments, mostly for small molecules on silicon and metals, r²SCAN+rVV10 was off by 0.38 eV on average (70% of their mean size), and too low in 16. On the same structures the error was 0.30 eV (55%) in rev-vdW-DF2, 0.28 eV (51%) in RPBE. These checks, and any counts of repeated searches, are from calculations in our DFT code, another code. On our DFT code's structures for 81 cases, VASP's barriers and energies differed from that code's by a mean 0.016 eV in r²SCAN+rVV10 (1.4% of their mean size), by 0.009 eV or less in HSE06-D3(BJ) and RPBE (under 1%), and by 0.031 eV in rev-vdW-DF2 (3%). In the 38 quickest of 64 cases that were repeated whole, r²SCAN+rVV10's values differed by a median 0.013 eV (1%). But three of those searches ended with another path or site, and had values up to fourfold, or 1.5 eV, apart. RPBE has no dispersion term, so can put a state that dispersion binds, as it does a large adsorbed molecule, far too high. The methods' agreement is therefore also counted without it. A value “on a cluster” is a hybrid's on the slab, corrected to the named method on a cluster that is cut from it, and so isn't independent of that hybrid's."], "members": [{"member": "Al (monomer)", "r²SCAN+rVV10": 1.27, "CCSD(T) on a cluster": 1.21, "HSE06-D3(BJ)": 1.17, "rev-vdW-DF2": 1.13, "RPBE": 1.14, "ωB97M-V on a cluster": 1.25}, {"member": "B", "r²SCAN+rVV10": 1.97, "CCSD(T) on a cluster": 2.15, "HSE06-D3(BJ)": 1.91, "rev-vdW-DF2": 1.88, "RPBE": 2.43, "ωB97M-V on a cluster": 2.11}], "agreement": {"margin": 0.03, "all methods but CCSD(T) on a cluster and RPBE and ωB97M-V on a cluster": {"on_each_member's_sign": {"agree": 2, "disagree": 0}, "on_each_pair's_order": {"agree": 1, "disagree": 0}}, "all methods": {"on_each_member's_sign": {"agree": 2, "disagree": 0}, "on_each_pair's_order": {"agree": 1, "disagree": 0}}, "HSE06-D3(BJ) against r²SCAN+rVV10": {"on_each_member's_sign": {"agree": 2, "disagree": 0}, "on_each_pair's_order": {"agree": 1, "disagree": 0}, "mean_difference": -0.08, "mean_absolute_difference_as_percent_of_the_mean_size": 4.9, "mean_absolute_difference_in_changes_between_members_as_percent_of_their_mean_size": 5.7}, "rev-vdW-DF2 against r²SCAN+rVV10": {"on_each_member's_sign": {"agree": 2, "disagree": 0}, "on_each_pair's_order": {"agree": 1, "disagree": 0}, "mean_difference": -0.115, "mean_absolute_difference_as_percent_of_the_mean_size": 7.1, "mean_absolute_difference_in_changes_between_members_as_percent_of_their_mean_size": 7.1}, "CCSD(T) on a cluster against r²SCAN+rVV10": {"on_each_member's_sign": {"agree": 2, "disagree": 0}, "on_each_pair's_order": {"agree": 1, "disagree": 0}, "mean_difference": 0.06, "mean_absolute_difference_as_percent_of_the_mean_size": 7.4, "mean_absolute_difference_in_changes_between_members_as_percent_of_their_mean_size": 34.3}, "RPBE against r²SCAN+rVV10": {"on_each_member's_sign": {"agree": 2, "disagree": 0}, "on_each_pair's_order": {"agree": 1, "disagree": 0}, "mean_difference": 0.165, "mean_absolute_difference_as_percent_of_the_mean_size": 18.2, "mean_absolute_difference_in_changes_between_members_as_percent_of_their_mean_size": 84.3}, "ωB97M-V on a cluster against r²SCAN+rVV10": {"on_each_member's_sign": {"agree": 2, "disagree": 0}, "on_each_pair's_order": {"agree": 1, "disagree": 0}, "mean_difference": 0.06, "mean_absolute_difference_as_percent_of_the_mean_size": 4.9, "mean_absolute_difference_in_changes_between_members_as_percent_of_their_mean_size": 22.9}}}, {"quantity": "the saddle's energy from the gas, in eV", "methods_and_checks": ["Plane-wave PAW DFT on slabs in VASP 6.6.1, with no zero-point terms. A learned potential proposed the structures, r²SCAN+rVV10 converged them, and any other method is a single point on those. This sort of step hasn't been checked against measurements. Where 17 of our saddles' energies from the gas were set against experiments, mostly for small molecules on silicon and metals, r²SCAN+rVV10 was off by 0.38 eV on average (70% of their mean size), and too low in 16. On the same structures the error was 0.30 eV (55%) in rev-vdW-DF2, 0.28 eV (51%) in RPBE. These checks, and any counts of repeated searches, are from calculations in our DFT code, another code. On our DFT code's structures for 81 cases, VASP's barriers and energies differed from that code's by a mean 0.016 eV in r²SCAN+rVV10 (1.4% of their mean size), by 0.009 eV or less in HSE06-D3(BJ) and RPBE (under 1%), and by 0.031 eV in rev-vdW-DF2 (3%). In the 38 quickest of 64 cases that were repeated whole, r²SCAN+rVV10's values differed by a median 0.013 eV (1%). But three of those searches ended with another path or site, and had values up to fourfold, or 1.5 eV, apart. RPBE has no dispersion term, so can put a state that dispersion binds, as it does a large adsorbed molecule, far too high. The methods' agreement is therefore also counted without it. A value “on a cluster” is a hybrid's on the slab, corrected to the named method on a cluster that is cut from it, and so isn't independent of that hybrid's."], "members": [{"member": "Al (monomer)", "r²SCAN+rVV10": 0.27, "CCSD(T) on a cluster": 0.51, "HSE06-D3(BJ)": 0.21, "rev-vdW-DF2": 0.25, "RPBE": 1.14, "ωB97M-V on a cluster": 0.5}, {"member": "B", "r²SCAN+rVV10": 1.59, "CCSD(T) on a cluster": 1.72, "HSE06-D3(BJ)": 1.47, "rev-vdW-DF2": 1.48, "RPBE": 2.43, "ωB97M-V on a cluster": 1.69}], "agreement": {"margin": 0.03, "all methods but CCSD(T) on a cluster and RPBE and ωB97M-V on a cluster": {"on_each_member's_sign": {"agree": 2, "disagree": 0}, "on_each_pair's_order": {"agree": 1, "disagree": 0}}, "all methods": {"on_each_member's_sign": {"agree": 2, "disagree": 0}, "on_each_pair's_order": {"agree": 1, "disagree": 0}}, "HSE06-D3(BJ) against r²SCAN+rVV10": {"on_each_member's_sign": {"agree": 2, "disagree": 0}, "on_each_pair's_order": {"agree": 1, "disagree": 0}, "mean_difference": -0.09, "mean_absolute_difference_as_percent_of_the_mean_size": 9.7, "mean_absolute_difference_in_changes_between_members_as_percent_of_their_mean_size": 4.5}, "rev-vdW-DF2 against r²SCAN+rVV10": {"on_each_member's_sign": {"agree": 2, "disagree": 0}, "on_each_pair's_order": {"agree": 1, "disagree": 0}, "mean_difference": -0.065, "mean_absolute_difference_as_percent_of_the_mean_size": 7.0, "mean_absolute_difference_in_changes_between_members_as_percent_of_their_mean_size": 6.8}, "CCSD(T) on a cluster against r²SCAN+rVV10": {"on_each_member's_sign": {"agree": 2, "disagree": 0}, "on_each_pair's_order": {"agree": 1, "disagree": 0}, "mean_difference": 0.185, "mean_absolute_difference_as_percent_of_the_mean_size": 19.9, "mean_absolute_difference_in_changes_between_members_as_percent_of_their_mean_size": 8.3}, "RPBE against r²SCAN+rVV10": {"on_each_member's_sign": {"agree": 2, "disagree": 0}, "on_each_pair's_order": {"agree": 1, "disagree": 0}, "mean_difference": 0.855, "mean_absolute_difference_as_percent_of_the_mean_size": 91.9, "mean_absolute_difference_in_changes_between_members_as_percent_of_their_mean_size": 2.3}, "ωB97M-V on a cluster against r²SCAN+rVV10": {"on_each_member's_sign": {"agree": 2, "disagree": 0}, "on_each_pair's_order": {"agree": 1, "disagree": 0}, "mean_difference": 0.165, "mean_absolute_difference_as_percent_of_the_mean_size": 17.7, "mean_absolute_difference_in_changes_between_members_as_percent_of_their_mean_size": 9.8}}}, {"quantity": "the adsorption energy, in eV", "methods_and_checks": ["Plane-wave PAW DFT on slabs in VASP 6.6.1, with no zero-point terms. A learned potential proposed the structures, r²SCAN+rVV10 converged them, and any other method is a single point on those. This sort of step hasn't been checked against measurements. Where 17 of our saddles' energies from the gas were set against experiments, mostly for small molecules on silicon and metals, r²SCAN+rVV10 was off by 0.38 eV on average (70% of their mean size), and too low in 16. On the same structures the error was 0.30 eV (55%) in rev-vdW-DF2, 0.28 eV (51%) in RPBE. These checks, and any counts of repeated searches, are from calculations in our DFT code, another code. On our DFT code's structures for 81 cases, VASP's barriers and energies differed from that code's by a mean 0.016 eV in r²SCAN+rVV10 (1.4% of their mean size), by 0.009 eV or less in HSE06-D3(BJ) and RPBE (under 1%), and by 0.031 eV in rev-vdW-DF2 (3%). In the 38 quickest of 64 cases that were repeated whole, r²SCAN+rVV10's values differed by a median 0.013 eV (1%). But three of those searches ended with another path or site, and had values up to fourfold, or 1.5 eV, apart. RPBE has no dispersion term, so can put a state that dispersion binds, as it does a large adsorbed molecule, far too high. The methods' agreement is therefore also counted without it. A value “on a cluster” is a hybrid's on the slab, corrected to the named method on a cluster that is cut from it, and so isn't independent of that hybrid's."], "members": [{"member": "Al (monomer)", "r²SCAN+rVV10": -0.62, "CCSD(T) on a cluster": -0.62, "HSE06-D3(BJ)": -0.69, "rev-vdW-DF2": -0.59, "RPBE": 0.34, "ωB97M-V on a cluster": -0.63}, {"member": "B", "r²SCAN+rVV10": -0.38, "CCSD(T) on a cluster": -0.43, "HSE06-D3(BJ)": -0.44, "rev-vdW-DF2": -0.4, "RPBE": 0.28, "ωB97M-V on a cluster": -0.43}], "agreement": {"margin": 0.03, "all methods but CCSD(T) on a cluster and RPBE and ωB97M-V on a cluster": {"on_each_member's_sign": {"agree": 2, "disagree": 0}, "on_each_pair's_order": {"agree": 1, "disagree": 0}}, "all methods": {"on_each_member's_sign": {"agree": 0, "disagree": 2}, "on_each_pair's_order": {"agree": 0, "disagree": 1}}, "HSE06-D3(BJ) against r²SCAN+rVV10": {"on_each_member's_sign": {"agree": 2, "disagree": 0}, "on_each_pair's_order": {"agree": 1, "disagree": 0}, "mean_difference": -0.065, "mean_absolute_difference_as_percent_of_the_mean_size": 13.0, "mean_absolute_difference_in_changes_between_members_as_percent_of_their_mean_size": 4.2}, "rev-vdW-DF2 against r²SCAN+rVV10": {"on_each_member's_sign": {"agree": 2, "disagree": 0}, "on_each_pair's_order": {"agree": 1, "disagree": 0}, "mean_difference": 0.005, "mean_absolute_difference_as_percent_of_the_mean_size": 5.0, "mean_absolute_difference_in_changes_between_members_as_percent_of_their_mean_size": 20.8}, "CCSD(T) on a cluster against r²SCAN+rVV10": {"on_each_member's_sign": {"agree": 2, "disagree": 0}, "on_each_pair's_order": {"agree": 1, "disagree": 0}, "mean_difference": -0.025, "mean_absolute_difference_as_percent_of_the_mean_size": 5.0, "mean_absolute_difference_in_changes_between_members_as_percent_of_their_mean_size": 20.8}, "RPBE against r²SCAN+rVV10": {"on_each_member's_sign": {"agree": 0, "disagree": 2}, "on_each_pair's_order": {"agree": 0, "disagree": 1}, "mean_difference": 0.81, "mean_absolute_difference_as_percent_of_the_mean_size": 162.0, "mean_absolute_difference_in_changes_between_members_as_percent_of_their_mean_size": 125.0}, "ωB97M-V on a cluster against r²SCAN+rVV10": {"on_each_member's_sign": {"agree": 2, "disagree": 0}, "on_each_pair's_order": {"agree": 1, "disagree": 0}, "mean_difference": -0.03, "mean_absolute_difference_as_percent_of_the_mean_size": 6.0, "mean_absolute_difference_in_changes_between_members_as_percent_of_their_mean_size": 16.7}}}, {"quantity": "the reaction energy, in eV", "methods_and_checks": ["Plane-wave PAW DFT on slabs in VASP 6.6.1, with no zero-point terms. A learned potential proposed the structures, r²SCAN+rVV10 converged them, and any other method is a single point on those. This sort of step hasn't been checked against measurements. Where 17 of our saddles' energies from the gas were set against experiments, mostly for small molecules on silicon and metals, r²SCAN+rVV10 was off by 0.38 eV on average (70% of their mean size), and too low in 16. On the same structures the error was 0.30 eV (55%) in rev-vdW-DF2, 0.28 eV (51%) in RPBE. These checks, and any counts of repeated searches, are from calculations in our DFT code, another code. On our DFT code's structures for 81 cases, VASP's barriers and energies differed from that code's by a mean 0.016 eV in r²SCAN+rVV10 (1.4% of their mean size), by 0.009 eV or less in HSE06-D3(BJ) and RPBE (under 1%), and by 0.031 eV in rev-vdW-DF2 (3%). In the 38 quickest of 64 cases that were repeated whole, r²SCAN+rVV10's values differed by a median 0.013 eV (1%). But three of those searches ended with another path or site, and had values up to fourfold, or 1.5 eV, apart. RPBE has no dispersion term, so can put a state that dispersion binds, as it does a large adsorbed molecule, far too high. The methods' agreement is therefore also counted without it. A value “on a cluster” is a hybrid's on the slab, corrected to the named method on a cluster that is cut from it, and so isn't independent of that hybrid's."], "members": [{"member": "Al (monomer)", "r²SCAN+rVV10": 0.65, "CCSD(T) on a cluster": 0.59, "HSE06-D3(BJ)": 0.38, "rev-vdW-DF2": 0.53, "RPBE": 0.86, "ωB97M-V on a cluster": 0.62}, {"member": "B", "r²SCAN+rVV10": 1.12, "CCSD(T) on a cluster": 1.11, "HSE06-D3(BJ)": 0.97, "rev-vdW-DF2": 1.01, "RPBE": 1.32, "ωB97M-V on a cluster": 1.12}], "agreement": {"margin": 0.03, "all methods but CCSD(T) on a cluster and RPBE and ωB97M-V on a cluster": {"on_each_member's_sign": {"agree": 2, "disagree": 0}, "on_each_pair's_order": {"agree": 1, "disagree": 0}}, "all methods": {"on_each_member's_sign": {"agree": 2, "disagree": 0}, "on_each_pair's_order": {"agree": 1, "disagree": 0}}, "HSE06-D3(BJ) against r²SCAN+rVV10": {"on_each_member's_sign": {"agree": 2, "disagree": 0}, "on_each_pair's_order": {"agree": 1, "disagree": 0}, "mean_difference": -0.21, "mean_absolute_difference_as_percent_of_the_mean_size": 23.7, "mean_absolute_difference_in_changes_between_members_as_percent_of_their_mean_size": 25.5}, "rev-vdW-DF2 against r²SCAN+rVV10": {"on_each_member's_sign": {"agree": 2, "disagree": 0}, "on_each_pair's_order": {"agree": 1, "disagree": 0}, "mean_difference": -0.115, "mean_absolute_difference_as_percent_of_the_mean_size": 13.0, "mean_absolute_difference_in_changes_between_members_as_percent_of_their_mean_size": 2.1}, "CCSD(T) on a cluster against r²SCAN+rVV10": {"on_each_member's_sign": {"agree": 2, "disagree": 0}, "on_each_pair's_order": {"agree": 1, "disagree": 0}, "mean_difference": -0.035, "mean_absolute_difference_as_percent_of_the_mean_size": 4.0, "mean_absolute_difference_in_changes_between_members_as_percent_of_their_mean_size": 10.6}, "RPBE against r²SCAN+rVV10": {"on_each_member's_sign": {"agree": 2, "disagree": 0}, "on_each_pair's_order": {"agree": 1, "disagree": 0}, "mean_difference": 0.205, "mean_absolute_difference_as_percent_of_the_mean_size": 23.2, "mean_absolute_difference_in_changes_between_members_as_percent_of_their_mean_size": 2.1}, "ωB97M-V on a cluster against r²SCAN+rVV10": {"on_each_member's_sign": {"agree": 2, "disagree": 0}, "on_each_pair's_order": {"agree": 1, "disagree": 0}, "mean_difference": -0.015, "mean_absolute_difference_as_percent_of_the_mean_size": 1.7, "mean_absolute_difference_in_changes_between_members_as_percent_of_their_mean_size": 6.4}}}]}